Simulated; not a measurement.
{"formula": "ScVO4", "space_group": "Cmcm", "property": "point defect", "of": {"defect": "interstitial Sc"}, "method": {"name": "r²SCAN supercell at one k-point, searched from several starting structures in PBEsol, relaxed in VASP, given its energies by single points in our DFT code, corrected for its size, and set against HSE06's band edges", "program": "VASP 6.6.1 for the supercells' structures, with our DFT code for their energies, our DFT code for the band edges and the permittivity, and pydefect 0.10.1 for the correction", "known_error": "This sort of defect wasn't checked systematically, but donors' levels deeper than 0.1 eV were 0.4 eV from measured ones on average, and anion vacancies' 0.6 eV; formation energies were 0.5 eV off for Schottky and Frenkel pairs, nearly all in halides, and a like calculation of neutral oxygen vacancies was 0.8 eV off. All those tests but the oxygen vacancies' had VASP's energies for the supercells, and not our DFT code's. The cells weren't relaxed again in our DFT code, which would usually change the energies only slightly. A capture's relaxation and emission peak are more sensitive to that."}, "notes": ["Charges from +3 to −1 were calculated, in a supercell of 72 atoms whose images lie 9.5 Å apart. There, at one mean-value k-point, away from Γ, VASP relaxed 16 defect structures with PBEsol, and then, with r²SCAN, the best at each charge that the defect held. A relaxation stops, often at its first step in the second functional, once it is predicted to gain under 4 meV more in the first or 8 meV in the second, and that gain is counted. One that runs out of steps may have up to 50 meV left. The size correction (after Kumagai and Oba) uses a static permittivity of 12.6 to 14.8 by axis.", "Where Sc has a partly filled d or f shell, its levels are less sure, since r²SCAN misplaces such a shell.", "The remaining notes are on the crystal's structure and ground state.", "In our tests on thirteen oxides of pentavalent V, the gap in r²SCAN was from 13% narrower than the measured one to 30% wider, and more often wider."], "caution": "Some of these results are doubtful; see the notes after them.", "values": {"host_band_gap_eV": 4.63, "stable_charges": [3, 2, 1, 0], "further_charges_may_be_stable": true, "transition_levels": [{"charges": "+3/+2", "above_valence_band_eV": 3.11, "below_conduction_band_eV": 1.52}, {"charges": "+2/+1", "above_valence_band_eV": 3.5, "below_conduction_band_eV": 1.12}, {"charges": "+1/0", "above_valence_band_eV": 4.06, "below_conduction_band_eV": 0.57}], "formation_energy_with_fermi_level_at_valence_band_top_eV": {"+3": -7.37, "+2": -4.26, "+1": -0.76, "0": 3.3}, "formation_energy_with_fermi_level_in_mid_gap_eV": -0.43, "growth_for_these_energies": {"favours_the_defect": "most", "chemical_potentials_from_elements_at_0_K_eV": {"Sc": -6.14}, "in_equilibrium_with": ["solid Sc₂O₃ from the Materials Project", "solid V₅O₉"]}, "opposite_growth": {"chemical_potentials_from_elements_at_0_K_eV": {"Sc": -8.37}, "in_equilibrium_with": ["O₂ gas at 1000 K and 1 bar", "solid ScV₃O₉ from Alexandria"], "adds_to_formation_energy_eV": 2.23}, "unpaired_electrons": {"+3": 0, "+2": 1, "+1": 2, "0": 3}, "capture_of_a_carrier": {"charge_before": 2, "captures": "hole", "zero_phonon_line_eV": 3.11, "relaxation_energy_eV": null, "mean_phonon_energy_meV": null, "huang_rhys_factor": null, "classical_barrier_to_nonradiative_capture_eV": null, "emission_peak_if_radiative_eV": null, "emission_width_at_300_K_eV": null}}, "structure": {"cell": {"a": 5.682, "b": 8.43, "c": 6.518}, "sites": [["Sc", "4a", 0, 0, 0], ["V", "4c", 0, 0.3599, 0.25], ["O", "8f", 0, 0.2449, 0.0433], ["O", "8g", 0.24, 0.9752, 0.25]], "relaxed_in": "r²SCAN", "starting_structure": "a calculated one from the Open Quantum Materials Database"}, "ground_state": {"method": "r²SCAN", "program": "our DFT code", "energy_above_hull_meV_per_atom": 13, "magnetic_order": "none"}, "notes_on_the_results": {"notes": ["Aligned by the mean electrostatic potential, HSE06's valence-band top lies 0.66 eV below r²SCAN's, and its conduction-band bottom 0.56 eV above r²SCAN's, whose gap is 3.41 eV with the supercell's settings. Unless it is said below, a deep level stays put while those edges move, so its depth changes by that edge's shift.", "The formation energies and levels are from single points in our DFT code with r²SCAN, at the same k-point, on the structures that VASP relaxed: the perfect cell's and the defect's at charges of +3, +2, +1, 0 and −1. The elements' energies are our DFT code's too, as the chemical potentials are. The structures, the spins, the orbitals that decide which states count and the relaxation that follows a capture are VASP's. So are r²SCAN's own gap and band edges above, and the energy by which the perfect crystal traps a carrier, which therefore compares only roughly with the energies here.", "At a charge of +3, it has 5 O at 2.01 to 2.33 Å. At a charge of +2, with one unpaired electron and 81% of the atoms' spin on one V, it has 5 O at 2.03 to 2.39 Å. At a charge of +1, with two unpaired electrons and 85% of the atoms' spin on two V, it has 7 O at 2.04 to 2.38 Å. At a charge of 0, with three unpaired electrons and 83% of the atoms' spin on four V, it has 7 O at 2.04 to 2.39 Å. At a charge of −1, with four unpaired electrons and 84% of the atoms' spin on four V, it has 7 O at 2.04 to 2.40 Å.", "From its element at 0 K, whatever else that would form, it costs 6.14 eV less.", "At a charge of +2 the defect can capture a hole from the valence-band top, which frees 3.11 eV. The energy that the atoms then give to phonons is too sensitive to the small forces that were left on the initial structure, so it isn't given, and nor is what follows from it. Any error in HSE06's gap passes into these energies. The hole is taken from its band's edge, though by this method it first traps itself in this crystal, by 0.45 eV, which would lower the zero-phonon line by as much.", "At a charge of −1, but for the move of the conduction-band bottom to HSE06's, electrons are bound hardly more deeply than in the perfect crystal, if at all, and may lie on the host. So that charge isn't counted. Whether a charge more negative than 0 is stable isn't known, since that turns on an energy that this method can't give.", "These numbers aren't settled, and are only for information. With the Fermi level at the valence-band top, the formation energy came out at 7.41 eV at a charge of −1. Counted from the valence-band top, the runs put the level (0/−1) at 4.11 eV.", "O₂ is taken as no richer than at 1000 K and 1 bar, and all else is at 0 K. With the Fermi level less than 2.46 eV above the valence-band top its energy is below zero, so it would form until it had pushed the Fermi level back.", "The size correction reaches 1.8 eV, so the energy at a charge of +3 is less sure. Each charge's spin was chosen at a k-point that splits degenerate levels, and in PBEsol unless another came close there, so a higher one may be the true one. Only its likeliest places were calculated, so a lower one may have been missed. Only the nearest neighbours are listed, so longer bonds may be left out. In such a compound of V, HSE06's gap may be too wide as well as too narrow, and the levels' depths err with it. The edges' error also passes into the formation energies of charged states, and of those with a shallow or localised carrier.", "The remaining notes are on the crystal's structure and ground state.", "The crystal lies 13 meV per atom above another structure of this formula, a measured one (COD 4501809) in space group I4_1/amd."]}, "run_times": {"this_property": ["Our DFT code, r²SCAN single point (12 atoms, 60 k-points): 7 s on 4 vCPUs (AMD EPYC).", "Our DFT code, HSE06 single point with band energies (12 atoms, 45 k-points, bands at 5 k-points): 53 s on 16 vCPUs (AMD EPYC).", "Our DFT code, r²SCAN single point with band energies (12 atoms, 180 k-points, bands at 4 k-points): 8 s on 4 vCPUs (AMD EPYC).", "Our DFT code, r²SCAN DFPT Γ-point phonons, permittivity and Born charges with their ground state (12 atoms, 60 k-points, further k-points of its own for the field's response): 19 s on 16 vCPUs (AMD EPYC).", "pydefect, finite-size charge corrections, 20 runs: 2 to 3 s each on 4 vCPUs (AMD EPYC), summing to 54 s.", "Our DFT code, r²SCAN single point, 6 runs (1 k-point): from 31 s (72 atoms) to 4.3 min (73 atoms, spin-polarised) on 4 vCPUs (Intel Xeon), summing to 11 min.", "Its runs, timed or not, include those on the perfect crystal, and any on an element, but not those behind its hull of competing phases."]}}